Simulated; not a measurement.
{"formula": "Y", "space_group": "P6_3/mmc", "property": "the thermal expansion, the Grüneisen parameter, and the volume and bulk modulus when warm", "method": {"name": "quasi-harmonic phonons, starting from the crystal as relaxed in r²SCAN", "program": "The DFT code; the learned potential PET-OMat", "settings": {"functional": "r2SCAN", "axes": false}, "run_in": "r²SCAN", "by_quantity": ["bulk modulus: r²SCAN, Reuss's bound at 300 K", "Grüneisen parameter: r²SCAN, quasi-harmonic to first order, at 300 K", "heat capacity: r²SCAN, quasi-harmonic to first order, at constant pressure, with the electrons' part, if any, at 300 K", "linear thermal expansion: r²SCAN, quasi-harmonic to first order, at 300 K; a mean over directions", "mean linear thermal expansion: r²SCAN, quasi-harmonic to first order; a mean over directions"], "in_general": "Phonons at a few wavevectors are calculated with the crystal pulled and pushed, after relaxing it in the chosen functional. Grüneisen's relation gives the expansion, at the volume of 0 K. Further anharmonicity and magnetic disorder are left out. For 50 simple crystals at 300 K, PBEsol and r²SCAN were typically 5–10% off measurement, and one time in ten a quarter off (Adachi, 2009; Corruccini and Gniewek, 1961; others). The DFT code gives the forces and stresses. Our own scripts take the compliance and the phonons by finite differences, and sum over the modes. Learned potentials, on structures that they relaxed, usually guide the choice of wavevectors and swelling.", "caveats": ["Learned potentials only chose its wavevectors and screened its stability.", "This first-order formula was chosen here over the full quasi-harmonic one because it matched measured expansions better, and this crystal may have been among those compared."]}, "notes": ["Thermal expansion, quasi-harmonic to first order, in the DFT code with r²SCAN. The phonons are frozen waves at 4 special wavevectors, in supercells of up to 8 atoms, with the crystal pulled and pushed by up to 0.8%. The wavevectors were chosen by the learned potential PET-OMat, which gives 6.9 × 10⁻⁶/K for the mean coefficient, on a structure that the potential relaxed and DFT didn't. In our tests such a set typically missed a denser one's mean coefficient by 1%, and one time in ten by 4%."], "values": {"mean_linear_thermal_expansion_at_300_K_by_r²SCAN_in_10⁻⁶/K": 8.6, "mean_linear_thermal_expansion_from_300_to_1000_K_by_r²SCAN_in_10⁻⁶/K": 8.8, "mean_Grüneisen_parameter_at_300_K_by_r²SCAN": 0.86, "thermal_pressure_coefficient_at_300_K_by_r²SCAN_in_MPa/K": 1.06, "Reuss_bulk_modulus_at_300_K_by_r²SCAN_in_GPa": "40.4 (and 41.1 at 0 K without vibrations)", "heat_capacity_at_constant_pressure_at_300_K_by_r²SCAN_in_J/(K·mol_of_atoms)": 25.2, "volume_at_300_K_with_vibrations_by_r²SCAN_in_Å³_per_atom": "34.02 (and 33.74 without them)", "mean_linear_thermal_expansion_at_300_K_in_the_full_quasi-harmonic_approximation_by_r²SCAN_in_10⁻⁶/K": 8.8, "share_of_the_positive_part_of_the_expansion_at_300_K_that_modes_with_a_negative_Grüneisen_parameter_cancel_by_r²SCAN_in_%": 0}, "structure": {"cell": {"a": 3.641, "c": 5.879}, "sites": [["Y", "2c", "1/3", "2/3", 0.25]], "relaxed_in": "r²SCAN", "starting_structure": "a measured one from the Crystallography Open Database"}, "notes_on_the_results": {"notes": ["At 300 K the mean linear coefficient is 8.6 × 10⁻⁶/K. The mean coefficient is 6.9 at 100 K, 8.3 at 200 K, 8.7 at 400 K, 8.8 at 500 K, 8.9 at 700 K, 8.9 at 1000 K and 9.0 at 1300 K, and averages 8.8 from 300 to 1000 K. The modes and the stiffness are kept as at 0 K, so a real crystal's coefficient usually rises further when hot.", "At 300 K the coefficient is the mean Grüneisen parameter, 0.86, times the heat capacity, 1.23 J/(K cm³), over three times the bulk modulus, 40.9 GPa by Reuss's bound, all at the volume that zero-point motion gives at 0 K. The first two multiply to the thermal pressure coefficient, by which the pressure rises at fixed volume: 1.06 MPa/K. The full quasi-harmonic approximation, which lets the crystal soften as it swells and here, as a simplification, takes each frequency as a straight line in the strain, gives 8.8 × 10⁻⁶/K, which is no surer.", "The lowest third of the modes, at 76 cm⁻¹ on average, have a Grüneisen parameter of 0.46, and add 1.5 × 10⁻⁶/K to the mean coefficient. For the middle third (113 cm⁻¹) those are 0.96 and 3.1, and for the highest (137 cm⁻¹) 1.23 and 3.9. In our test, a finer set of wavevectors typically moved such a parameter by under 0.1, but by up to 0.4, and a frequency by up to 6%. No mode at these wavevectors has a negative Grüneisen parameter.", "Zero-point motion changes the static crystal's volume by +0.23%, and warming to 300 K by a further +0.59%, which makes 34.02 Å³ per atom. That takes the bulk modulus from the static crystal's 41.1 GPa to 40.4. The heat capacity at 300 K is 25.0 J/(K·mol of atoms) at constant volume, and 25.2 at constant pressure. Of each, 0.6 is the electrons'.", "The calculated modes' frequencies follow, in cm⁻¹ at the volume of 0 K, with each one's Grüneisen parameter under an even pressure in brackets. At q = (0, 0, 1/4), which stands for 6.2% of the zone: 2 × 34 (0.42), 59 (0.68), 2 × 85 (0.43), 126 (1.69). At q = (1/4, 0, 1/4), which stands for 37.5% of the zone: 68 (0.25), 69 (0.51), 107 (1.16), 110 (0.73), 116 (1.08), 135 (1.30). At q = (1/2, 0, 1/4), which stands for 18.8% of the zone: 86 (0.46), 92 (0.48), 111 (0.76), 128 (0.83), 140 (1.58), 145 (1.23). At q = (1/4, 1/4, 1/4), which stands for 37.5% of the zone: 82 (0.44), 95 (0.80), 124 (0.90), 127 (1.10), 136 (1.21), 147 (1.29). Here q is in the reciprocal axes of the conventional cell.", "In DFT the crystal is stable at the wavevectors that were calculated, near the volume that zero-point motion gives it, and hasn't been tested elsewhere. The electrons are smeared by 0.25 eV, which can hide an instability that comes from states near the Fermi level. The crystal is stable throughout the zone in the learned potential PET-OMat, on a structure that the potential relaxed and DFT didn't. Left out are defects, melting and other changes of phase, and any anharmonicity beyond the modes' shift with strain. The spins keep their order at 0 K, so what its loss does to the volume, which makes Invar and other magnets shrink, is left out too."], "on_the_method": {"caveats": ["The wavevectors were chosen by the learned potential PET-OMat, which gives 6.9 × 10⁻⁶/K for the mean coefficient, on a structure that the potential relaxed and DFT didn't. In our tests such a set typically missed a denser one's mean coefficient by 1%, and one time in ten by 4%.", "For the middle third (113 cm⁻¹) those are 0.96 and 3.1, and for the highest (137 cm⁻¹) 1.23 and 3.9. In our test, a finer set of wavevectors typically moved such a parameter by under 0.1, but by up to 0.4, and a frequency by up to 6%."]}}, "run_times": {"this_calculation": ["The learned potential PET-OMat, relaxation, and quasi-harmonic phonons in supercells (2-atom unit cell): 20 s on 4 vCPUs (AMD EPYC).", "r²SCAN single point, 8 runs (2 atoms, 4,332 k-points, spin-polarised): 19 to 40 s each on 4 vCPUs, summing to 3.4 min.", "r²SCAN single point, 12 runs (8 atoms, spin-polarised): from 42 s to 88 s (both of those: 120 k-points) on 16 vCPUs, summing to 11 min.", "Together these used 3.3 vCPU-hours."]}}